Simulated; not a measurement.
{"formula": "Lu2(CN2)3", "space_group": "R32", "property": "effective masses", "method": {"name": "r²SCAN without spin–orbit coupling or phonons, as the bare bands' conductivity masses, averaged over each edge's carriers at 300 K", "program": "The DFT code and BoltzTraP2 26.3.1", "known_error": "In our tests against HSE06 with spin–orbit coupling, r²SCAN's mean masses were 8% off for the electrons of 12 semiconductors and 13% off for the holes of nine, which were mostly too light."}, "notes": ["A carrier's mass is the harmonic mean over directions.", "The distance to the next band is the least at one k-point, among the states within 0.1 eV of the edge.", "Coordinates of k are in the reciprocal axes of the conventional cell.", "The remaining notes are on the crystal's structure and ground state.", "A real form can lie above another if it is made at high pressure or temperature. DFT can also misrank two forms, as r²SCAN puts rutile above anatase, and hcp Co above bcc.", "The gap in r²SCAN is typically 20 to 30% too narrow, by our tests."], "structure": {"cell": {"a": 6.223, "c": 14.921}, "sites": [["Lu", "6c", 0, 0, 0.173], ["C", "9d", 0.2865, 0, 0], ["N", "18f", 0.0059, 0.4287, 0.5915]], "relaxed_in": "r²SCAN", "starting_structure": "a calculated one from the Materials Project"}, "values": {"electron_mass_mₑ": 1.9, "electron_masses_by_direction_mₑ": {"in the ab plane": 3.7, "along c": 0.96}, "electron_density_of_states_mass_mₑ": 7.6, "effective_density_of_conduction_states_at_300_K_per_cm3": 5.2e+20, "conduction_bottom_at": "near k = (0.33, 0, 0.33)", "distance_to_the_next_conduction_band_eV": 0.13, "hole_mass_mₑ": 1.1, "hole_masses_by_direction_mₑ": {"in the ab plane": 2.9, "along c": 0.51}, "hole_density_of_states_mass_mₑ": 2.4, "effective_density_of_valence_states_at_300_K_per_cm3": 9.6e+19, "valence_top_at": "near k = (0, 0, 0.32)", "distance_to_the_next_valence_band_eV": 0.07}, "ground_state": {"method": "r²SCAN", "program": "dft", "energy_above_hull_meV_per_atom": 47, "magnetic_order": "none"}, "notes_on_the_results": {"notes": ["The remaining notes are on the crystal's structure and ground state.", "The crystal lies 47 meV per atom above another structure of this formula, a measured one (COD 4306067) in space group R-3c."]}, "run_times": {"this_property": ["r²SCAN single point with band energies, 2 runs (11 atoms, 4×4×4 k-mesh): 8 s (bands at 1 k-point) and 13 s (bands at 44 k-points) on 4 vCPUs (AMD EPYC).", "r²SCAN single point with band energies, 5 runs (11 atoms, 4×4×4 k-mesh): from 9 s (bands at 264 k-points) to 21 s (bands at 320 k-points) on 16 vCPUs (AMD EPYC), summing to 70 s.", "BoltzTraP2, band interpolation and Boltzmann transport (11 atoms, 6 bands, 788 irreducible k-points): 36 s on 4 vCPUs (AMD EPYC).", "Together these used 22 vCPU-minutes."]}}